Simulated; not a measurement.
{"formula": "AgCuAl2O4", "space_group": "P-6m2", "property": "point defect", "of": {"defect": "interstitial O"}, "method": {"name": "HSE06 supercell at one k-point, with the atoms held where r²SCAN left them after a search in PBEsol, and corrected for its size", "program": "VASP 6.6.1, with our DFT code for the band gap and the permittivities, and pydefect 0.10.1 for the correction", "known_error": "This sort of defect wasn't checked systematically, but donors' levels deeper than 0.1 eV were 0.3 eV from measured ones on average, and anion vacancies' 0.5 eV."}, "notes": ["Charges from 0 to −2 were calculated, in a supercell of 96 atoms whose images lie 9.9 Å apart. There, at one mean-value k-point, away from Γ, VASP relaxed nine defect structures with PBEsol, and then, with r²SCAN, the best at each charge that the defect held. A relaxation stops, often at its first step in the second functional, once it is predicted to gain under 4 meV more in the first or 8 meV in the second, and that gain is counted. One that runs out of steps may have up to 50 meV left. The size correction (after Kumagai and Oba) uses a static permittivity of 7.4 to 10.7 by axis.", "Only its likeliest places were calculated, so a lower one may have been missed. Only the nearest neighbours are listed, so longer bonds may be left out.", "The remaining notes are on the crystal's structure and ground state.", "r²SCAN binds monovalent Cu in oxides too weakly against divalent Cu and the metal, by about 0.1 eV for each Cu atom in our test against measurement. So it makes Cu₂O unstable against CuO and Cu, though the real one is stable.", "r²SCAN puts Cu's and Ag's filled d levels too high, so such a compound's gap is typically 0.8 to 1.5 eV too narrow, and can close."], "caution": "Some of these results are doubtful; see the notes after them.", "values": {"host_band_gap_eV": 2.34, "stable_charges": [0, -2], "further_charges_may_be_stable": true, "transition_levels": [{"charges": "0/-2", "above_valence_band_eV": 1.56, "below_conduction_band_eV": 0.78}]}, "structure": {"cell": {"a": 2.864, "c": 11.775}, "sites": [["Ag", "1a", 0, 0, 0], ["Cu", "1d", "1/3", "2/3", 0.5], ["Al", "2i", "2/3", "1/3", 0.2606], ["O", "2g", 0, 0, 0.1794], ["O", "2h", "1/3", "2/3", 0.3421]], "relaxed_in": "r²SCAN", "starting_structure": "a calculated one from the Open Quantum Materials Database"}, "ground_state": {"method": "r²SCAN", "program": "our DFT code", "energy_above_hull_meV_per_atom": 27, "magnetic_order": "none"}, "notes_on_the_results": {"notes": ["VASP then ran HSE06 on four of the defect's structures and on the perfect cell, with the atoms held. Those are the states that were stable in r²SCAN or might become so, and the hybrid hasn't tested any other charge. The valence-band top is the perfect cell's highest level, moved by r²SCAN's step from its k-point to the true top, and the gap of 2.3 eV is HSE06's by our DFT code.", "As the Fermi level rises through the gap, the defect's charge goes from 0 to −2. (0/−2) lies 1.56 eV above the valence-band top and 0.78 eV below the conduction-band bottom. It takes more than one electron at once (negative U), and there the charge −1 lies 0.22 eV higher. No positive state was found to be stable in the gap.", "Counting from the valence-band top, the study from r²SCAN's energies, in the same gap, has (0/−1) at 1.33 eV; (−1/−2) at 1.55 eV.", "At a charge of −2, it has 1 Al at 1.83 Å and 3 Ag at 2.10 Å. At a charge of 0, it has 1 O at 1.44 Å.", "At a charge of 0, HSE06 leaves a force of 1.1 eV/Å, net of any in the perfect cell, on an atom, so that state might gain up to some tenths of an eV by relaxing.", "No run was made at a positive charge, since the search stops where PBEsol shows no level of the defect's own for more holes, so such a state isn't ruled out."]}, "run_times": {"this_property": ["Our DFT code, r²SCAN single point (8 atoms, 128 k-points): 7 s on 4 vCPUs (AMD EPYC).", "Our DFT code, HSE06 single point with band energies (8 atoms, 300 k-points, bands at 4 k-points): 55 s on 16 vCPUs (AMD EPYC).", "Our DFT code, r²SCAN single point with band energies (8 atoms, 300 k-points, bands at 4 k-points): 6 s on 4 vCPUs (AMD EPYC).", "Our DFT code, r²SCAN DFPT Γ-point phonons, permittivity and Born charges with their ground state (8 atoms, 300 k-points, further k-points of its own for the field's response): 18 s on 16 vCPUs (AMD EPYC).", "pydefect, finite-size charge corrections, 16 runs: 2 to 10 s each on 4 vCPUs (AMD EPYC), summing to 65 s.", "Its runs, timed or not, include those on the perfect crystal, and the semilocal search for the defect's structures."]}}